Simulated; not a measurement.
{"formula": "EuF3", "space_group": "P-3m1", "property": "relaxed structure and formation energy", "method": {"name": "r²SCAN", "program": "dft", "known_error": "On oxides and halides in our tests, it missed measured formation enthalpies by 0.07 eV per atom and volumes by 1% on average. Its competing phases and elements may have used any of our builds. Put on one zero, their energies agreed within 0.13 meV per atom in nine of ten, but about one magnetic run in fifty ended in another state."}, "notes": ["A learned potential took the relaxation's first steps, and DFT finished it. No distortion of lower symmetry was looked for, except any that an order of spins or orbitals brings, so the crystal may be unstable against one.", "The hull is built from a list of measured and predicted phases of these elements, in the same method. Most of those were relaxed by a learned potential and then loosely by DFT, which in a few left the potential's cell as it was.", "A label such as F1 counts that element's sites, in the structure's order.", "r²SCAN puts Eu's filled 4f levels too high, which narrows the gap of a compound of divalent Eu or closes it, and its volume can be 5% too small. It also binds trivalent Eu too weakly, by about 0.6 eV for each Eu atom beyond its usual error, in our test against measurement.", "Beside the open 4f shell of trivalent Ce, Eu or Yb, the gap in r²SCAN usually opens at the 4f levels, and was 4 to 8 times too narrow in our tests on five oxides.", "r²SCAN can choose the wrong magnetic order, or give one to a crystal that really has none."], "caution": "Some of these results are doubtful; see the notes after them.", "structure": {"cell": {"a": 4.016, "c": 4.449}, "sites": [["Eu", "1a", 0, 0, 0], ["F", "1b", 0, 0, 0.5], ["F", "2d", "1/3", "2/3", 0.1121]], "relaxed_in": "r²SCAN", "before_relaxation": {"source": "a guess, made by putting other elements into another crystal's structure, and relaxing or resizing it with learned potentials", "space_group": "P-3m1", "cell": {"a": 4.022, "c": 4.438}, "sites": [["Eu", "1a", 0, 0, 0], ["F", "1b", 0, 0, 0.5], ["F", "2d", "1/3", "2/3", 0.1124]]}}, "values": {"formation_energy_eV_per_atom": -3.95, "energy_above_hull_meV_per_atom": 45, "cohesive_energy_eV_per_atom": 5.15, "band_gap_eV": 0.67, "gap_is_direct": false, "least_direct_gap_eV": 0.84, "density_g_per_cm3": 5.58, "volume_Å3_per_atom": 15.54, "magnetic_order": "ferromagnetic", "kind_of_order_is_decided_in_this_method": false, "net_moment_μB_per_formula_unit": 6.0, "dimensions_of_bonding": 3, "is_polar": false, "nearest_neighbours_Å": {"Eu–F": 2.22}, "neighbours": {"Eu": "8 F (2 at 2.22 and 6 at 2.37 Å) [distorted EuF₈ cube]", "F1": "2 Eu at 2.22 Å (180° apart)", "F2": "3 Eu at 2.37 Å"}, "lowest_mixture_of_other_formulas": [{"formula": "Eu2F5", "space_group": "C2/c", "share_of_atoms": 0.525, "formation_energy_eV_per_atom": -4.216, "structure_is_from": "our own calculations"}, {"formula": "Eu4F15", "space_group": "R-3c", "share_of_atoms": 0.475, "formation_energy_eV_per_atom": -3.246, "structure_is_by_analogy": true}], "energy_above_that_mixture_meV_per_atom": -195}, "measured": ["Measured on EuF3 (Pnma): density 6.78 g/cm³ (293 K).", "Measured on EuF3 (Pnma): density 6.79 g/cm³.", "Measured on EuF3 (orthorhombic YF3 type, Pnma): density 6.793 g/cm³ (X-ray density, X-ray diffraction).", "Measured on EuF3 (Pnma): formation enthalpy -1612 kJ/mol.", "Measured on EuF3 (Pnma): formation enthalpy -1584 kJ/mol.", "Measured on EuF3 (Pnma): volume 12.74 Å³/atom (diffraction)."], "notes_on_the_results": {"notes": ["Through its 8 F, Eu shares edges with 6 Eu, and corners with 2 Eu.", "The formation energy is relative to distorted bcc Eu (antiferromagnetic in r²SCAN) and F₂ molecules.", "The crystal lies 45 meV per atom above another structure of this formula, one built by analogy with a form of NdF₃, in space group P6_3cm. That structure has a formation energy of −3.995 eV per atom and 12.2 Å³ per atom, and is listed with 24 atoms in its primitive cell. On its own mesh of k-points, that structure's gap is 0.7 eV in r²SCAN (a full calculation may find another magnetic order, and a gap that differs by about 1 eV).", "Another structure of this formula, a measured one (COD 1532444) in space group Pnma, lies 42 meV per atom below the crystal.", "The relaxed crystal is itself among the listed phases, one built by analogy.", "Its Eu has a moment of about 6 μB, which marks it as trivalent, or nearly so. The real trivalent ion has no moment in its ground state, since its orbital moment, which is left out here, cancels its spin. r²SCAN also puts its one empty majority-spin 4f level at or just above the Fermi level, which closes any real gap or makes it far too narrow.", "The magnetic order is undecided, since the lowest states are too close to rank with confidence.", "The gap depends on the order: in r²SCAN and on the same k-points, another state, with opposed spins and no net moment, has a gap that is 0.08 eV wider.", "The band gap is indirect, from Γ to A. Both edges of the gap belong to the majority spin. The least direct gap within one spin lies at A."]}, "run_times": {"relaxation_and_ground_state": ["The learned potential PET-OMat, first guess at the structure, which DFT may not use (4 atoms): 10 s on 4 vCPUs (AMD EPYC).", "r²SCAN single point, 10 runs (spin-polarised): from 6 s (4 atoms, 6×6×6 k-mesh, light settings) to 15 s (4 atoms, 10×10×10 k-mesh) on 4 vCPUs (Intel Xeon), summing to 87 s.", "r²SCAN single point, 4 runs (spin-polarised): from 9 s (16 atoms, 72 k-points, light settings) to 20 s (8 atoms, 450 k-points) on 16 vCPUs (Intel Xeon), summing to 49 s.", "r²SCAN relaxation (4 atoms, 336 k-points, spin-polarised, 7 steps): 15 s on 4 vCPUs (Intel Xeon).", "r²SCAN single point with band energies, 2 runs (4 atoms, 900 k-points, spin-polarised): 10 s (bands at 8 k-points) and 11 s (bands at 244 k-points) on 4 vCPUs (Intel Xeon).", "Together these used 22 vCPU-minutes."]}}